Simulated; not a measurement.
{"formula": "Nb2C", "space_group": "Pnma", "property": "Seebeck coefficient against doping and temperature", "of": {"carriers": "electrons"}, "method": {"name": "Boltzmann equation at a constant relaxation time, on HSE06's bands with spin–orbit coupling, as our own script fitted them to its levels and r²SCAN's", "program": "The DFT code and BoltzTraP2 26.3.1", "known_error": "In our tests on five undoped semimetals at 300 K, it had the wrong sign in two, and missed the measured coefficients by 8 to 79 μV/K, while it gave another, Fe₂VAl, a false gap of about 1 eV. In later tests with the DFT code on ScAs and WSi₂, whose bands overlap by over 1 eV, it had the right signs, and missed their small coefficients by up to 7 μV/K. Our only test on a doped crystal whose bands overlap by over 0.1 eV in r²SCAN was Cu₃SbSe₄, which is really a semiconductor, and there it missed measured coefficients by up to 370 μV/K."}, "notes": ["Each mass is that of one parabolic band with as many electrons and the same conductivity or Seebeck coefficient. Those are of the electrons alone, and count the undoped crystal's own among them.", "The values without an axis are for grains of all orientations side by side.", "While one sign of carrier conducts, the coefficient depends on how the relaxation time changes with energy, and not on its length. The second set of values has scattering in proportion to the density of states, which in doped crystals missed measurements by more, nearly always falling short, and sometimes had the wrong sign. Among undoped semimetals it had the measured sign in CoSi, NbP, NbAs, TaAs and ScAs, but on r²SCAN's bands not in Fe₂VAl.", "Doping only moves the Fermi level in the static crystal's bands, which is crude at 10²¹ per cm³. Phonon drag and polarons are left out, and whether the crystal can be so doped or so heated isn't calculated."], "caution": "Some of these results are doubtful; see the notes after them.", "values": {"seebeck_coefficient_microvolt_per_K": null}, "structure": {"cell": {"a": 10.973, "b": 3.093, "c": 4.976}, "sites": [["Nb", "4c", 0.0461, 0.25, 0.246], ["Nb", "4c", 0.2033, 0.25, 0.7348], ["C", "4c", 0.3757, 0.25, 0.4902]], "relaxed_in": "r²SCAN", "starting_structure": "a calculated one from the Materials Project"}, "ground_state": {"method": "r²SCAN", "program": "dft", "energy_above_hull_meV_per_atom": 0, "magnetic_order": "none"}, "notes_on_the_results": {"notes": ["The fit to HSE06's levels misses by more than our check allows. The interpolation misses further points by about 12 meV, which is more than our check allows. So the figures are only a guide, and aren't counted as this crystal's values.", "The bands are r²SCAN's, corrected by a fit to HSE06's own levels at 66 k-points. Near the edges the fit misses a point that is left out of it by about 79 meV, on average.", "The bands have an overlap of 0.86 eV, against an overlap of 0.67 eV in r²SCAN with spin–orbit coupling. A narrow gap or an overlap can change much with the method, and these results with it. HSE06 was made self-consistent on a thin k-mesh, which can widen a narrow gap by about 0.05 eV.", "Within 0.3 eV of their bottom, the conduction bands have minima at a point near k = (0, 0.42, 0.42) (4 valleys), at the zone-boundary point k = (0, 0.5, 0.5) (one valley, 0.01 eV higher), at a point near k = (0.11, 0.18, 0.33) (4 valleys, 0.15 eV higher) and at a point near k = (0.5, 0.14, 0.28) (4 valleys, 0.28 eV higher). Here k is in the reciprocal axes of the conventional cell. Valleys with a barrier of under 15 meV between them count as one.", "BoltzTraP2 interpolated the bands from 807 k-points that symmetry leaves distinct, and misses further points in and around the overlap by about 12 meV.", "If the real crystal has a gap, even HSE06 may leave it too narrow or closed, since the structure was relaxed without one, which can move the bonds that set it.", "The undoped crystal's own electrons and holes change the coefficient by 10 μV/K or more up to 10²¹ per cm³ at 300 K, up to 10²¹ at 600 K and up to 10²¹ at 900 K, and the second set's often at heavier doping and lower temperature too. Those values hang on the overlap, and on giving electrons and holes the same relaxation time.", "The undoped values hang on the overlap, and the coefficient above all on the assumption that electrons and holes have the same relaxation time.", "The highest power factor is sought among the dopings of 10¹⁷ to 10²¹ per cm³ that give the coefficient the carriers' own sign, and leave the Fermi level within 0.5 eV of the overlap. At 600 and 900 K it is still rising at one of those limits. At 300, 600 and 900 K its coefficient is under 100 μV/K in size, so the carriers' own conduction of heat would leave a poor thermoelectric."]}, "run_times": {"this_property": ["r²SCAN+SOC single point with band energies, 14 runs (12 atoms, 324 k-points): from 16 s (bands at 20 k-points) to 57 s (bands at 87 k-points) on 16 vCPUs, summing to 6.9 min.", "Gaussian-process model of a hybrid's correction to the bands, 5 runs: 2 to 3 s each on 4 vCPUs, summing to 12 s.", "HSE06+SOC single point with band energies, 4 runs (12 atoms, 24 k-points, light settings): from 5.8 min (bands at 12 k-points) to 8.6 min (bands at 18 k-points) on 16 vCPUs (AMD EPYC), summing to 27 min.", "BoltzTraP2, band interpolation and Boltzmann transport (12 atoms, 15 bands, 807 irreducible k-points): 33 s on 4 vCPUs (Intel Xeon).", "BoltzTraP2, band interpolation and search for valleys (12 atoms, 15 bands, 807 irreducible k-points): 23 s on 4 vCPUs (Intel Xeon).", "Together these used 9.2 vCPU-hours."]}}